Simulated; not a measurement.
{"formula": "YCu6In6", "space_group": "Immm", "property": "Bader charges", "method": {"name": "r²SCAN, with Bader's analysis of the density", "program": "our DFT code", "known_error": "In our tests on over 100 crystals, our DFT code's and VASP's mean charges of an element differed by 0.01 e in the median, and by about 0.3 e at most, in perchlorates, where our DFT code's match a calculation with all the electrons."}, "notes": ["Sites are numbered by element in the order of the structure's list, and are given only where an element's atoms differ by 0.05 e or more.", "A Bader charge is not an oxidation state: in a salt it's usually smaller, and in an alloy it also counts how the atoms share the space.", "Our own script averages the atoms' charges, and gives any maximum of the density on a bond between two like atoms of a non-metal or metalloid to those atoms.", "Electrons between the atoms, as in an electride, count as an atom's unless the density has a maximum there."], "structure": {"cell": {"a": 5.418, "b": 9.098, "c": 9.188}, "sites": [["Y", "2a", 0, 0, 0], ["Cu", "4h", 0, 0.2627, 0.5], ["Cu", "8k", 0.25, 0.25, 0.25], ["In", "4g", 0, 0.3378, 0], ["In", "4i", 0, 0, 0.342], ["In", "4j", 0.5, 0, 0.182]], "relaxed_in": "r²SCAN", "starting_structure": "a calculated one from the Materials Project"}, "values": {"mean_charges_e": {"Y": 1.55, "Cu": -0.26, "In": 0.0}, "charges_of_unlike_sites_e": {"In1": -0.03, "In2": 0.09, "In3": -0.05}, "mean_basin_volumes_Å3": {"Y": 16.4, "Cu": 14.6, "In": 20.4}}, "ground_state": {"method": "r²SCAN", "program": "our DFT code", "energy_above_hull_meV_per_atom": 0, "magnetic_order": "none"}, "run_times": {"this_property": ["Our DFT code, r²SCAN single point with Bader charges (13 atoms, 384 k-points): 16 s on 16 vCPUs (AMD EPYC)."]}}